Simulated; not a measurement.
{"formula": "C6H4Cl2MnN2", "space_group": "P2_1/c", "property": "band gap and magnetic moments under pressure", "method": {"name": "r²SCAN+rVV10, from cells of slightly less and more volume with the shape and atoms relaxed, at 0 K", "program": "dft", "known_error": "In our tests of r²SCAN on nine mostly stiff crystals without moments, the gap's dE/d ln V was on average 1.0 eV from the measured one and its dE/dP 7 meV per GPa, though a soft crystal's error per GPa can be many times that, and those tests say nothing of a magnet's slopes."}, "notes": ["The remaining notes are on the crystal's structure and ground state.", "Without a U, the gap in r²SCAN+rVV10 of a compound with moments on an open d shell can be several times too narrow.", "r²SCAN+rVV10 can choose the wrong magnetic order, or give one to a crystal that really has none."], "caution": "Some of these results are doubtful; see the notes after them.", "values": {"gap_slope_with_pressure_meV_per_GPa": null, "gap_slope_with_log_volume_eV": null, "least_direct_gap_slope_with_log_volume_eV": null, "log_moment_slope_with_log_volume": null, "hydrostatic_bulk_modulus_GPa": null}, "structure": {"cell": {"a": 3.621, "b": 14.496, "c": 16.369, "beta": 92.72}, "sites": [["Mn", "4e", 0.2423, 0.1132, 0.4773], ["C", "4e", 0.217, 0.2077, 0.8749], ["C", "4e", 0.2399, 0.0513, 0.8207], ["C", "4e", 0.2544, 0.1484, 0.8086], ["C", "4e", 0.2715, 0.1652, 0.2917], ["C", "4e", 0.3072, 0.1858, 0.7312], ["C", "4e", 0.3136, 0.2194, 0.223], ["N", "4e", 0.2272, 0.5276, 0.3306], ["N", "4e", 0.2278, 0.2008, 0.3663], ["H", "4e", 0.1796, 0.1813, 0.9359], ["H", "4e", 0.2745, 0.0907, 0.2874], ["H", "4e", 0.3407, 0.1409, 0.6792], ["H", "4e", 0.352, 0.187, 0.1645], ["Cl", "4e", 0.2434, 0.7029, 0.9586], ["Cl", "4e", 0.266, 0.5103, 0.0901]], "relaxed_in": "r²SCAN+rVV10", "starting_structure": "a measured one from the Crystallography Open Database"}, "ground_state": {"method": "r²SCAN+rVV10", "program": "dft", "energy_above_hull_meV_per_atom": 253, "band_gap_eV": 2.05, "magnetic_order": "antiferromagnetic"}, "notes_on_the_results": {"notes": ["Under pressure the structure rearranges, with atoms moving by up to 0.19 Å, so the numbers that follow may be far off, and don't count as results. With 2% less and more volume (steps of 0.02 in ln V), and the shape and atoms relaxed, in the same magnetic order, the pressure changes by +0.18 and −0.16 GPa, which is a bulk modulus of 8.6 GPa. Each 1% of volume changes a by 0.20%, b by 0.36% and c by 0.39%, and the angles too. The r²SCAN+rVV10 gap changes by −18 meV when squeezed and by +30 meV when stretched. Those make no single slope. The squeezed side alone gives a dE/d ln V of 0.89 eV and the stretched side 1.50, and neither counts as a result. The least direct gap changes by −19 meV when squeezed and by +28 meV when stretched. Those make no single slope. The squeezed side alone gives a dE/d ln V of 0.94 eV and the stretched side 1.38, and neither counts as a result. The integral of the spin density's size, which is 0.32 μB per atom, changes by −0.01% when squeezed and by +0.02% when stretched, so d ln m/d ln V is 0.01.", "Its elastic constants didn't settle whether the structure is mechanically stable, and these results are for it with its symmetry kept.", "The remaining notes are on the crystal's structure and ground state.", "The crystal's relaxation began in space group Pnma with 60 atoms in the primitive cell, and didn't keep that symmetry."]}, "run_times": {"this_property": ["r²SCAN+rVV10 relaxation in a fixed cell, 9 runs (120 atoms, 24 k-points, spin-polarised): from 1.7 min (1 step) to 6.9 min (9 steps) on 16 vCPUs, summing to 37 min.", "r²SCAN+rVV10 single point with band energies, 3 runs (120 atoms, 24 k-points, bands at 17 k-points, spin-polarised): 70 to 95 s each on 16 vCPUs (AMD EPYC), summing to 4.0 min.", "Together these used 11 vCPU-hours."]}}